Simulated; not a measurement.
{"formula": "CaInBi4", "space_group": "Cmcm", "property": "plasma frequency and Fermi velocity", "method": {"name": "r²SCAN+rVV10", "program": "The DFT code and BoltzTraP2 26.3.1", "known_error": "In our tests on 28 metals, its plasma frequencies missed the measured ones by 13% in the median and were mostly too high, most of all in the magnets Fe and FeSn, at 1.7 and 2.6 times the measured."}, "notes": ["BoltzTraP2 interpolated the bands from 13232 irreducible k-points. The sums over the Fermi surface are at 300 K, without spin–orbit coupling. The plasma frequency is Drude's, unscreened. All electrons are taken to have one mean free path λ, which isn't calculated. Correlations that make electrons heavier are left out."], "caution": "The crystal's structure or ground state is in some doubt; see the notes after the results.", "structure": {"cell": {"a": 6.66, "b": 18.138, "c": 6.235}, "sites": [["Ca", "4c", 0, 0.1795, 0.25], ["In", "4c", 0, 0.675, 0.25], ["Bi", "8g", 0.2382, 0.5149, 0.25], ["Bi", "8g", 0.2685, 0.3374, 0.25]], "relaxed_in": "r²SCAN+rVV10", "starting_structure": "a calculated one from the Alexandria database"}, "values": {"plasma_frequency_eV": 5.51, "rms_fermi_velocity_1e5_m_per_s": 8.21, "resistivity_times_mean_free_path_1e-16_ohm_m2": 14.6, "lowest_plasma_frequency_eV": 5.04, "highest_plasma_frequency_eV": 5.94, "resistivity_times_mean_free_path_along_best_axis_1e-16_ohm_m2": 12.5, "resistivity_times_mean_free_path_along_worst_axis_1e-16_ohm_m2": 17.3}, "ground_state": {"method": "r²SCAN+rVV10", "program": "dft", "energy_above_hull_meV_per_atom": 122, "magnetic_order": "none"}, "notes_on_the_results": {"notes": ["The plasma frequency is 5.94 eV along b, 5.51 along a and 5.04 along c, with a root mean square of 5.51. On their own k-mesh, these sums have 0.54 states per eV and atom at the Fermi level.", "The resistivity times λ is 12.5 × 10⁻¹⁶ Ω m² along b, 14.7 along a and 17.3 along c, with a harmonic mean of 14.6.", "The remaining notes are on the crystal's structure and ground state.", "The crystal's relaxation moved far from the starting structure."]}, "run_times": {"this_property": ["r²SCAN+rVV10 single point with band energies, 22 runs (12 atoms, 144 k-points): from 16 s (bands at 42 k-points) to 2.9 min (bands at 1,654 k-points) on 16 vCPUs, summing to 28 min.", "BoltzTraP2, band interpolation and Boltzmann transport, 5 runs (12 atoms, 8 bands): from 6 s (42 irreducible k-points) to 30 s (1,782 irreducible k-points) on 4 vCPUs (Intel Xeon), summing to 67 s.", "BoltzTraP2, band interpolation and Boltzmann transport, 2 runs (12 atoms, 8 bands): 89 s (4,741 irreducible k-points) and 13 min (13,232 irreducible k-points) on 32 vCPUs (Intel Xeon).", "Together these used 15 vCPU-hours."]}}